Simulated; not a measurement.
{"formula": "VSe2F5", "space_group": "P-1", "property": "Bader charges", "method": {"name": "r²SCAN+U+rVV10 (U = 1 eV on V), with Bader's analysis of the density", "program": "our DFT code", "known_error": "In our tests on over 100 crystals, our DFT code's and VASP's mean charges of an element differed by 0.01 e in the median, and by about 0.3 e at most, in perchlorates, where our DFT code's match a calculation with all the electrons."}, "notes": ["Sites are numbered by element in the order of the structure's list, and are given only where an element's atoms differ by 0.05 e or more.", "A Bader charge is not an oxidation state: in a salt it's usually smaller, and in an alloy it also counts how the atoms share the space.", "Our own script averages the atoms' charges, and gives any maximum of the density on a bond between two like atoms of a non-metal or metalloid to those atoms.", "The remaining notes are on the crystal's structure and ground state.", "The crystal's structure is within 0.1 Å of space group C2/m.", "In our tests on five chlorides and bromides, the gap in r²SCAN with a U was up to 1.5 eV too narrow. We have tested no fluoride, whose gap may be several eV too narrow.", "r²SCAN+U+rVV10 can choose the wrong magnetic order, or give one to a crystal that really has none.", "A U can give moments to a compound with one d electron that really has none, as it does the metal SrVO₃, and VO₂, whose ions really pair."], "caution": "The crystal's structure or ground state is in some doubt; see the notes after the results.", "values": {"mean_charges_e": {"V": 2.44, "Se": 0.43, "F": -0.66}, "charges_of_unlike_sites_e": {"F1": -0.69, "F2": -0.6, "F3": -0.7}, "mean_basin_volumes_Å3": {"V": 6.3, "Se": 25.1, "F": 13.9}}, "structure": {"cell": {"a": 3.729, "b": 5.662, "c": 6.331, "alpha": 91.44, "beta": 90.23, "gamma": 109.06}, "sites": [["V", "1a", 0, 0, 0], ["Se", "2i", 0.318, 0.6338, 0.5438], ["F", "1d", 0.5, 0, 0], ["F", "2i", 0.1595, 0.3214, 0.954], ["F", "2i", 0.0345, 0.0676, 0.293]], "relaxed_in": "r²SCAN+U+rVV10 (U = 1 eV on V)", "starting_structure": "a calculated one from the Alexandria database"}, "ground_state": {"method": "r²SCAN+U+rVV10", "program": "our DFT code", "energy_above_hull_meV_per_atom": 81, "magnetic_order": "antiferromagnetic"}, "notes_on_the_results": {"notes": ["The remaining notes are on the crystal's structure and ground state.", "The crystal's relaxation moved far from the starting structure."]}, "run_times": {"this_property": ["Our DFT code, r²SCAN+U+rVV10 single point with Bader charges (16 atoms, 384 k-points, spin-polarised): 90 s on 16 vCPUs (AMD EPYC)."]}}